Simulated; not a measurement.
{"formula": "ZnGe0.75Si0.25P2", "space_group": "I-42d", "property": "random alloy", "of": {"alloy": "ZnGe1-xSixP2", "x": 0.25}, "method": {"name": "r²SCAN on a special quasirandom cell of 128 atoms, at 0 K and without the entropy of mixing; the gap is HSE06's without spin–orbit coupling, self-consistent on one k-point, plus what a dense mesh adds in the end members, and with degenerate band edges averaged", "program": "The DFT code, and icet 4.0 for the arrangement", "known_error": "In our tests on 14 alloys of tetrahedral semiconductors, the gap (with spin–orbit coupling, where that was calculated) was on average 0.2 eV narrower than the measured one (mostly at low temperature); outside the nitrides the bowing was on average 0.1 eV off, and usually too small; and six alloys' interaction parameters lay on average 0.03 eV from those fitted to phase diagrams, usually above."}, "notes": ["The distances are means over each shared site's 4 nearest atoms.", "The formation energy is relative to hcp Zn, diamond Ge, diamond Si and black P (measured enthalpies usually start from red P or else from white P, which lies higher).", "Coordinates of k are in the reciprocal axes of the conventional cell."], "values": {"band_gap_eV": 1.92, "band_gap_with_spin_orbit_eV": 1.91, "gap_type": "indirect", "valence_top_at": "Γ", "conduction_bottom_at": "near k = (0.14, 0, 1)", "least_direct_gap_eV": 2.02, "gaps_to_the_conduction_edge_at_other_points_eV": {"zone-boundary point k = (0.5, 0.5, 0)": 2.2}, "bowing_at_this_x_eV": 0.09, "end_members_gaps_in_this_structure_eV": {"ZnGeP2": 1.89, "ZnSiP2": 1.98}, "mixing_energy_meV_per_atom": 1.0, "interaction_parameter_eV_per_shared_site": 0.021, "formation_energy_eV_per_atom": -0.317, "density_g_per_cm3": 3.99, "volume_Å3_per_atom": 19.64, "volume_above_vegards_law_percent": 0.0, "mean_nearest_neighbour_distances_Å": {"Ge–P": 2.33, "Si–P": 2.27}}, "structure": {"cell": {"a": 5.429, "c": 10.663}, "sites": [["Zn", "4a", 0, 0, 0], [{"Ge": 0.75, "Si": 0.25}, "4b", 0, 0, 0.5], ["P", "8d", 0.2574, 0.25, 0.125]], "relaxed_in": "r²SCAN", "starting_structure": "one between the relaxed ZnGeP2 and ZnSiP2, both begun in the structure of ZnGeP2, which is a measured one from the Crystallography Open Database"}, "ground_state": {"method": "r²SCAN", "program": "dft", "energy_above_hull_meV_per_atom": 1}, "notes_on_the_results": {"notes": ["The bowing is of the gap from Γ to near k = (0.14, 0, 1), which is 1.89 eV in ZnGeP2 and 2.07 in ZnSiP2.", "The structure is the supercell's average, in ZnGeP2's symmetry, and the atoms lie up to 0.07 Å from its sites. A learned potential took the relaxation's first steps, and DFT finished it."]}, "run_times": {"this_property": ["r²SCAN single point, 2 runs (8 atoms): 4 s (75 k-points, spin-polarised) and 7 s (245 k-points) on 4 vCPUs.", "r²SCAN relaxation (8 atoms, 75 k-points, 4 steps): 6 s on 4 vCPUs (AMD EPYC 9R45).", "r²SCAN single point with band energies, 2 runs (8 atoms, 75 k-points): 4 s (bands at 16 k-points) and 11 s (bands at 62 k-points) on 4 vCPUs (AMD EPYC).", "The learned potential PET-MAD, first guess at the structure, which DFT may not use (8 atoms): 19 s on 4 vCPUs (AMD EPYC).", "r²SCAN single point, 4 runs (8 atoms): from 6 s (75 k-points, spin-polarised) to 12 s (128 k-points) on 4 vCPUs (AMD EPYC), summing to 33 s.", "r²SCAN relaxation (8 atoms, 75 k-points, 4 steps): 6 s on 4 vCPUs (AMD EPYC).", "r²SCAN relaxation (128 atoms, 2×2×2 k-mesh, 4 steps): 93 s on 16 vCPUs (AMD EPYC).", "r²SCAN single point with band energies, 4 runs (8 atoms): from 6 s (75 k-points, bands at 11 k-points) to 9 s (75 k-points, bands at 61 k-points) on 4 vCPUs (AMD EPYC), summing to 28 s.", "r²SCAN single point with band energies (128 atoms, 1 k-point, bands at 10 k-points): 1.9 min on 16 vCPUs (AMD EPYC).", "The learned potential PET-MAD, relaxations of the shaken end members, with the choice of their supercell (128 atoms): 86 s on 4 vCPUs (AMD EPYC).", "HSE06 single point with band energies, 4 runs (8 atoms, bands at 4 k-points): from 10 s (75 k-points) to 29 s (16 k-points) on 16 vCPUs, summing to 74 s.", "icet and the learned potential PET-MAD, search for a special quasirandom structure, and its relaxation to start DFT from (128 atoms): 52 s on 4 vCPUs (AMD EPYC).", "r²SCAN+SOC single point with band energies, 2 runs (8 atoms, 16 k-points, bands at 4 k-points): 9 to 12 s each on 4 vCPUs (AMD EPYC).", "HSE06 single point with unfolded bands (128 atoms, 1 k-point, bands at 4 k-points): 29 min on 32 vCPUs (AMD EPYC).", "Together these used 17 vCPU-hours.", "Its runs, timed or not, include those on its pure end members."]}}